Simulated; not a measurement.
{"formula": "W3Ru", "space_group": "Pm-3n", "property": "orbital make-up of the electronic states", "method": {"name": "r²SCAN, with Löwdin's projections of the states", "program": "our DFT code", "known_error": "In our tests on 61 crystals, our DFT code and VASP agreed within 0.05 eV on a centre and 1 point on a share nine times in ten, but another choice of orbitals often changes a share by 10 to 60% of itself, and typically moves a centre by 0.1 eV, or by 0.3 for an early metal's d and 0.7 for a metal's p."}, "notes": ["Our DFT code projects the states on free atoms' orbitals, made orthogonal by Löwdin's method, and our own script averages over energy, so counts and shares are approximate.", "A shell's centre is the mean energy of the middle 80% of its filled states, over all its element's atoms, and its marks are the means around their 10% and 90% points. Its count includes its share of the bonds, so a formally empty shell has one too.", "Energies are from the Fermi level, and states are counted down to −12 eV, or −17 for W 5d. A shell may have gaps between its marks, so its centre is a mean and needn't be a level. Weight in a distant band can pull a mark far out, and the centre too.", "Densities of states are of both spins, and are converged to about 5%, except beside narrow peaks and in dips. Those at the Fermi level are averaged over about 0.1 eV, so beside a steep edge they take in its tail.", "The rest of the states lies in shells that aren't named, such as most elements' outer s, or in no orbital, as between the atoms. Most metals' empty p shells aren't projected on, so their neighbours' counts and shares take in part of that weight.", "These states are calculated without spin–orbit coupling, which would split W 5d."], "values": {"filled_shells": {"W 5d": {"electrons_per_atom": 4.9, "centre_eV": -3.2, "lower_mark_eV": -5.6, "upper_mark_eV": -0.8}, "Ru 4d": {"electrons_per_atom": 7.2, "centre_eV": -3.39, "lower_mark_eV": -5.5, "upper_mark_eV": -1.1}}, "states_at_the_fermi_level_per_eV_per_atom": 1.03, "mean_states_per_eV_per_atom_in_ranges_from_the_fermi_level": {"−1.5 to 0 eV": 0.64, "−0.3 to 0 eV": 1.02, "0 to 0.3 eV": 0.87, "0 to 1.5 eV": 0.75}, "shares_at_the_fermi_level_percent": {"W 5d": 63, "Ru 4d": 29, "the rest": 8}, "states_at_the_fermi_level_per_eV_per_atom_of_its_element": {"W 5d": 0.86, "Ru 4d": 1.19}}, "structure": {"cell": {"a": 4.98}, "sites": [["W", "6c", 0.25, 0, 0.5], ["Ru", "2a", 0, 0, 0]], "relaxed_in": "r²SCAN", "starting_structure": "a calculated one from the Alexandria database"}, "ground_state": {"method": "r²SCAN", "program": "our DFT code", "energy_above_hull_meV_per_atom": 123, "magnetic_order": "none"}, "notes_on_the_results": {"notes": ["Within 1.5 eV of the Fermi level the density of states, per eV and atom and averaged over about 0.1 eV, is highest (1.05) at +0.50 eV. It stays above half of that from −0.47 to +1.08 eV. Within 1.5 eV of the Fermi level it is lowest (0.35) at −0.85 eV."]}, "run_times": {"this_property": ["Our DFT code, r²SCAN single point with density of states (8 atoms, 7×7×7 k-mesh, 13×13×13 k-mesh for the density of states): 15 s on 4 vCPUs (Intel Xeon)."]}}